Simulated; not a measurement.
{"material": "Fm-3m TiN(100) on Cmc2₁ MoP₂(010)", "family": "joints between two conductors", "design": {"substrate": "MoP2", "film": "TiN", "fit": 1}, "method": "One abrupt interface between two stoichiometric slabs in vacuum, at 0 K, with the film strained to the substrate. Indices are on the axes of each space group's standard setting. Each crystal was relaxed beforehand in r²SCAN+rVV10 in VASP. The learned potential PET-MAD ranked its faces and endings, and with D3 chose the arrangement, and but for magnetic metals and some other magnets set the film's thinning and inner displacements and each slab's far face, which DFT holds as they are. r²SCAN+rVV10 in our DFT code (PAW, 480 eV, dipole correction) relaxed up to 6 Å on each side of the interface, and the same atoms of each slab alone, for up to three pairs of endings. The values are those of the pair with the highest work of separation less the cost of its two cuts, which is the potential's less what the bare slabs gain in DFT.", "check_against_measurements": {"summary": "The works were compared with published values for 30 pairs. The 6 pairs of solid elements, whose values rest on estimated surface energies, were 0.27 J/m² off (root mean square), but the 24 of a metal on a carbide, nitride or boride, mostly measured as liquid drops and then raised by 28% (the median by which the solid metals' calculated surface energies exceed their liquids' measured surface tensions), were 1.3 J/m² too high on average, and their differences hardly beat predicting none (1.15 against 1.26 J/m²). The work functions of 41 faces, nearly all of elements, were 0.31 eV off, and 0.11 eV too low on average. Works between other compounds, and the distance, are unchecked. About a fifth of the library was added after this comparison: most of its magnets, ordered alloys and semimetals, every crystal of over 24 atoms, and those with Pr, Nd or a noble gas.", "properties": {"work of separation": {"bar": "missed, with an error in a change of 1.18 J/m², against a bar of 0.45 and 1.44 for predicting no change", "least_change_taken_as_resolved": "1.45 J/m²"}, "contact potential": {"bar": "missed, with an error in a change of 0.41 eV, against a bar of 0.30 and 0.82 for predicting no change", "least_change_taken_as_resolved": "0.45 eV"}}}, "warnings": ["Nothing tests how far the two crystals would react in time, or whether this interface could be grown. Other faces, endings or oxygen contents can give very different values."], "substrate": {"formula": "MoP2", "space_group": "Cmc2_1", "lattice_lengths_A": [3.156, 11.183, 4.99], "face": "(010)", "cells_in_the_ending": 1, "outer_planes_before_relaxing": "P, MoP at 1.3 Å", "on_the_relaxed_bare_face": "each element's outermost atom lies at a depth of 0.0 Å for P and 1.3 Å for Mo", "bare_work_function_eV": 4.92}, "film": {"formula": "TiN", "space_group": "Fm-3m", "lattice_lengths_A": [4.233, 4.233, 4.233], "face": "(100)", "cells_in_the_ending": 1, "outer_planes_before_relaxing": "TiN, TiN at 2.1 Å", "on_the_relaxed_bare_face": "each element's outermost atom lies at a depth of 0.0 Å for N and 0.2 Å for Ti", "note": "The lattice lengths are the unstrained crystal's, and the bare levels the strained film's.", "bare_work_function_eV": 2.8}, "fit": "11 cells of TiN(100) on 6 of MoP₂(010), with [012] along [100], in 94.5 Å² and 240 atoms; the film is strained by +0.5% and −4.6% in the plane and +0.8% along its normal", "values": {"work_of_separation_J_per_m2": 1.16, "shortest_distance_across_A": 2.44, "contact_potential_eV": -2.12}, "standard_errors": {}, "definitions": {"work_of_separation_J_per_m2": "The energy to part the interface into two relaxed slabs, with the film still strained.", "shortest_distance_across_A": "The shortest distance between an atom of the substrate and one of the film.", "contact_potential_eV": "The film's work function less the substrate's, on the bare faces that join."}, "search": ["the learned potential PET-MAD, with D3's dispersion, relaxed 32 placings, and has a work of separation of 1.34 J/m² for this one", "MoP₂ ends, before relaxing and in one cell of its face, in P, MoP at 1.3 Å", "TiN ends, before relaxing and in one cell of its face, in TiN, TiN at 2.1 Å"], "other_endings": [], "bonding": "shortest distance across 2.44 Å (Ti–P, the film's atom first); contacts within 1.17 times their covalent radii and 0.7 Å of both atoms' shortest: Ti–P 7.4 per nm² at 2.44–2.77 Å", "structure": {"cell_A": [[-9.467, 0.0, 0.0], [-3.156, -9.98, 0.0], [0.0, 0.0, 43.2]], "symbols": "P Mo P P Mo P P Mo P P Mo P P Mo P P Mo P P Mo P P Mo P P Mo P P Mo P P Mo P P Mo P P Mo P P Mo P P Mo P P Mo P P Mo P P Mo P P Mo P P Mo P P Mo P P Mo P P Mo P P Mo P P Mo P P Mo P P Mo P P Mo P P Mo P P Mo P P Mo P P Mo P P Mo P P Mo P P Mo P P Mo P Ti N Ti N Ti N Ti N Ti N Ti N Ti N Ti N Ti N Ti N Ti N Ti N Ti N Ti N Ti N Ti N Ti N Ti N Ti N Ti N Ti N Ti N Ti N Ti N Ti N Ti N Ti N Ti N Ti N Ti N Ti N Ti N Ti N Ti N Ti N Ti N Ti N Ti N Ti N Ti N Ti N Ti N Ti N Ti N Ti N Ti N Ti N Ti N Ti N Ti N Ti N Ti N Ti N Ti N Ti N Ti N Ti N Ti N Ti N Ti N Ti N Ti N Ti N Ti N Ti N Ti N", "substrate_atoms": 108, "positions_from_the_learned_potential_A": [[-7.9, -1.4, 7.16], [-9.47, -0.02, 8.51], [-7.89, -3.08, 8.56], [-7.89, -0.59, 10.24], [-9.47, -2.5, 10.47], [-7.9, -3.98, 11.68], [-9.47, -1.51, 12.77], [-7.89, -0.0, 13.97], [-9.47, -3.09, 14.24], [-6.31, -0.59, 15.79], [-7.89, -2.5, 16.06], [-9.47, -4.01, 17.26], [-7.9, -1.48, 18.33], [-3.16, -9.97, 19.56], [-7.89, -3.1, 19.74], [-7.9, -0.62, 21.42], [-6.3, -2.5, 21.44], [-7.84, -3.84, 22.78], [-4.74, -1.4, 7.16], [-6.31, -0.02, 8.51], [-4.74, -3.08, 8.56], [-4.74, -0.59, 10.24], [-6.32, -2.5, 10.47], [-4.74, -3.98, 11.68], [-6.31, -1.51, 12.77], [-4.73, -0.0, 13.97], [-6.31, -3.09, 14.24], [-3.16, -0.59, 15.79], [-4.73, -2.5, 16.06], [-6.31, -4.01, 17.26], [-4.73, -1.49, 18.33], [-9.48, -9.98, 19.54], [-4.71, -3.11, 19.75], [-4.72, -0.64, 21.35], [-3.1, -2.52, 21.48], [-4.68, -3.76, 22.78], [-7.9, -6.39, 7.16], [-9.47, -5.01, 8.51], [-7.89, -8.07, 8.56], [-7.89, -5.58, 10.24], [-9.47, -7.49, 10.47], [-7.9, -8.97, 11.68], [-9.47, -6.5, 12.77], [-7.89, -4.99, 13.97], [-9.47, -8.08, 14.24], [-6.31, -5.58, 15.79], [-7.89, -7.49, 16.06], [-9.47, -9.0, 17.26], [-7.88, -6.48, 18.35], [-9.46, -5.01, 19.56], [-7.89, -8.08, 19.79], [-7.9, -5.6, 21.48], [-6.36, -7.51, 21.56], [-8.01, -9.04, 22.82], [-1.58, -1.4, 7.16], [-3.16, -0.02, 8.51], [-1.58, -3.08, 8.56], [-1.58, -0.59, 10.24], [-3.16, -2.5, 10.47], [-1.58, -3.98, 11.68], [-3.16, -1.51, 12.77], [-1.58, -0.0, 13.97], [-3.16, -3.09, 14.24], [-9.47, -0.59, 15.79], [-1.58, -2.5, 16.06], [-3.16, -4.01, 17.26], [-1.57, -1.48, 18.34], [-3.15, -0.0, 19.55], [-1.56, -3.11, 19.75], [-1.56, -0.61, 21.44], [-9.44, -2.5, 21.48], [-1.46, -3.93, 22.8], [-4.74, -6.39, 7.16], [-6.31, -5.01, 8.51], [-4.74, -8.07, 8.56], [-4.74, -5.58, 10.24], [-6.32, -7.49, 10.47], [-4.74, -8.97, 11.68], [-6.31, -6.5, 12.77], [-4.73, -4.99, 13.97], [-6.31, -8.08, 14.24], [-3.16, -5.58, 15.79], [-4.73, -7.49, 16.06], [-6.31, -9.0, 17.26], [-4.74, -6.48, 18.36], [-6.31, -5.0, 19.58], [-4.77, -8.07, 19.8], [-4.77, -5.58, 21.52], [-3.2, -7.47, 21.53], [-4.81, -8.89, 22.83], [-11.05, -6.39, 7.16], [-3.16, -5.01, 8.51], [-11.05, -8.07, 8.56], [-11.05, -5.58, 10.24], [-3.16, -7.49, 10.47], [-11.05, -8.97, 11.68], [-3.16, -6.5, 12.77], [-11.04, -4.99, 13.97], [-3.16, -8.08, 14.24], [-9.47, -5.58, 15.79], [-11.04, -7.49, 16.06], [-3.16, -9.0, 17.26], [-11.05, -6.48, 18.34], [-3.16, -5.0, 19.57], [-11.05, -8.07, 19.78], [-11.04, -5.61, 21.43], [-9.47, -7.52, 21.53], [-11.11, -8.84, 22.74], [-9.33, -2.94, 35.84], [-1.73, -2.03, 36.04], [-1.74, -2.03, 33.82], [-9.34, -2.94, 33.84], [-9.33, -2.93, 31.73], [-1.73, -2.03, 31.7], [-1.74, -2.03, 29.55], [-9.34, -2.94, 29.61], [-9.34, -2.95, 27.47], [-1.73, -2.03, 27.43], [-1.74, -2.03, 25.42], [-9.35, -2.92, 25.36], [-8.47, -5.66, 35.84], [-10.34, -4.75, 36.04], [-10.34, -4.75, 33.82], [-8.47, -5.66, 33.84], [-8.47, -5.66, 31.73], [-10.34, -4.75, 31.7], [-10.34, -4.75, 29.55], [-8.48, -5.66, 29.61], [-8.5, -5.65, 27.47], [-10.35, -4.75, 27.43], [-10.38, -4.73, 25.31], [-8.5, -5.67, 25.31], [-10.48, -9.29, 35.84], [-2.88, -8.38, 36.04], [-2.88, -8.38, 33.82], [-10.48, -9.29, 33.84], [-10.48, -9.28, 31.73], [-2.88, -8.38, 31.7], [-2.88, -8.38, 29.59], [-10.48, -9.29, 29.61], [-10.49, -9.28, 27.47], [-2.87, -8.38, 27.44], [-2.88, -8.4, 24.89], [-10.47, -9.29, 25.4], [-6.47, -2.03, 35.84], [-8.33, -1.12, 36.04], [-8.33, -1.12, 33.82], [-6.47, -2.03, 33.84], [-6.47, -2.03, 31.73], [-8.33, -1.12, 31.7], [-8.33, -1.12, 29.55], [-6.46, -2.03, 29.6], [-6.45, -2.03, 27.45], [-8.32, -1.12, 27.44], [-8.32, -1.12, 25.42], [-6.46, -2.01, 25.27], [-5.61, -4.75, 35.84], [-7.47, -3.84, 36.04], [-7.47, -3.84, 33.82], [-5.61, -4.75, 33.84], [-5.61, -4.75, 31.73], [-7.47, -3.84, 31.7], [-7.47, -3.84, 29.55], [-5.61, -4.75, 29.61], [-5.62, -4.74, 27.48], [-7.48, -3.84, 27.45], [-7.51, -3.86, 25.33], [-5.65, -4.78, 25.37], [-7.61, -8.38, 35.84], [-9.48, -7.47, 36.04], [-9.48, -7.47, 33.82], [-7.61, -8.38, 33.84], [-7.61, -8.38, 31.73], [-9.48, -7.47, 31.7], [-9.49, -7.47, 29.55], [-7.61, -8.38, 29.61], [-7.61, -8.39, 27.49], [-9.49, -7.47, 27.44], [-9.49, -7.47, 25.41], [-7.59, -8.34, 25.41], [-3.6, -1.12, 35.84], [-5.46, -0.21, 36.04], [-5.46, -0.21, 33.82], [-3.6, -1.12, 33.84], [-3.6, -1.12, 31.73], [-5.46, -0.21, 31.7], [-5.46, -0.22, 29.55], [-3.6, -1.12, 29.59], [-3.6, -1.12, 27.44], [-5.46, -0.21, 27.42], [-5.41, -0.18, 25.3], [-3.58, -1.12, 25.26], [-2.74, -3.84, 35.84], [-4.6, -2.93, 36.04], [-4.6, -2.94, 33.82], [-2.74, -3.84, 33.84], [-2.74, -3.84, 31.73], [-4.6, -2.93, 31.7], [-4.61, -2.93, 29.55], [-2.74, -3.84, 29.61], [-2.75, -3.84, 27.48], [-4.61, -2.94, 27.42], [-4.62, -2.96, 25.3], [-2.77, -3.84, 25.4], [-4.74, -7.47, 35.84], [-6.61, -6.56, 36.04], [-6.61, -6.56, 33.82], [-4.75, -7.47, 33.84], [-4.74, -7.47, 31.73], [-6.61, -6.56, 31.7], [-6.61, -6.56, 29.56], [-4.74, -7.47, 29.6], [-4.72, -7.49, 27.47], [-6.61, -6.56, 27.46], [-6.62, -6.56, 25.46], [-4.73, -7.46, 25.35], [-0.73, -0.21, 35.84], [-5.75, -9.28, 36.04], [-5.75, -9.29, 33.82], [-0.73, -0.21, 33.84], [-0.73, -0.21, 31.73], [-5.75, -9.29, 31.7], [-5.74, -9.29, 29.55], [-0.73, -0.21, 29.6], [-0.71, -0.19, 27.46], [-5.73, -9.29, 27.42], [-5.71, -9.28, 25.3], [-0.69, -0.23, 25.34], [-11.34, -6.57, 35.84], [-3.74, -5.66, 36.04], [-3.74, -5.66, 33.82], [-11.34, -6.56, 33.84], [-11.34, -6.56, 31.73], [-3.74, -5.66, 31.7], [-3.74, -5.66, 29.55], [-11.34, -6.57, 29.6], [-11.36, -6.58, 27.45], [-3.75, -5.66, 27.44], [-3.76, -5.67, 25.42], [-11.37, -6.58, 25.28]], "relaxed_positions_A": [[-7.9, -1.4, 7.16], [-9.47, -0.02, 8.51], [-7.89, -3.08, 8.56], [-7.89, -0.59, 10.24], [-9.47, -2.5, 10.47], [-7.9, -3.98, 11.68], [-9.47, -1.51, 12.77], [-7.89, -0.0, 13.97], [-9.47, -3.09, 14.24], [-6.31, -0.59, 15.79], [-7.89, -2.5, 16.06], [-9.47, -4.01, 17.26], [-7.9, -1.49, 18.33], [-3.16, -9.96, 19.57], [-7.88, -3.08, 19.77], [-7.89, -0.59, 21.38], [-6.3, -2.49, 21.52], [-7.86, -3.84, 22.8], [-4.74, -1.4, 7.16], [-6.31, -0.02, 8.51], [-4.74, -3.08, 8.56], [-4.74, -0.59, 10.24], [-6.32, -2.5, 10.47], [-4.74, -3.98, 11.68], [-6.31, -1.51, 12.77], [-4.73, -0.0, 13.97], [-6.31, -3.09, 14.24], [-3.16, -0.59, 15.79], [-4.73, -2.5, 16.06], [-6.31, -4.01, 17.26], [-4.73, -1.49, 18.33], [-9.47, -9.97, 19.55], [-4.72, -3.08, 19.78], [-4.71, -0.6, 21.34], [-3.09, -2.49, 21.55], [-4.66, -3.77, 22.81], [-7.9, -6.39, 7.16], [-9.47, -5.01, 8.51], [-7.89, -8.07, 8.56], [-7.89, -5.58, 10.24], [-9.47, -7.49, 10.47], [-7.9, -8.97, 11.68], [-9.47, -6.5, 12.77], [-7.89, -4.99, 13.97], [-9.47, -8.08, 14.24], [-6.31, -5.58, 15.79], [-7.89, -7.49, 16.06], [-9.47, -9.0, 17.26], [-7.89, -6.48, 18.36], [-9.47, -4.99, 19.58], [-7.9, -8.07, 19.79], [-7.9, -5.58, 21.48], [-6.37, -7.5, 21.59], [-8.02, -9.04, 22.84], [-1.58, -1.4, 7.16], [-3.16, -0.02, 8.51], [-1.58, -3.08, 8.56], [-1.58, -0.59, 10.24], [-3.16, -2.5, 10.47], [-1.58, -3.98, 11.68], [-3.16, -1.51, 12.77], [-1.58, -0.0, 13.97], [-3.16, -3.09, 14.24], [-9.47, -0.59, 15.79], [-1.58, -2.5, 16.06], [-3.16, -4.01, 17.26], [-1.57, -1.49, 18.34], [-3.15, -0.0, 19.56], [-1.56, -3.08, 19.78], [-1.56, -0.55, 21.45], [-9.45, -2.48, 21.52], [-1.45, -3.92, 22.83], [-4.74, -6.39, 7.16], [-6.31, -5.01, 8.51], [-4.74, -8.07, 8.56], [-4.74, -5.58, 10.24], [-6.32, -7.49, 10.47], [-4.74, -8.97, 11.68], [-6.31, -6.5, 12.77], [-4.73, -4.99, 13.97], [-6.31, -8.08, 14.24], [-3.16, -5.58, 15.79], [-4.73, -7.49, 16.06], [-6.31, -9.0, 17.26], [-4.74, -6.47, 18.37], [-6.31, -4.99, 19.62], [-4.78, -8.06, 19.8], [-4.78, -5.57, 21.54], [-3.2, -7.47, 21.56], [-4.81, -8.86, 22.87], [-11.05, -6.39, 7.16], [-3.16, -5.01, 8.51], [-11.05, -8.07, 8.56], [-11.05, -5.58, 10.24], [-3.16, -7.49, 10.47], [-11.05, -8.97, 11.68], [-3.16, -6.5, 12.77], [-11.04, -4.99, 13.97], [-3.16, -8.08, 14.24], [-9.47, -5.58, 15.79], [-11.04, -7.49, 16.06], [-3.16, -9.0, 17.26], [-11.05, -6.47, 18.35], [-3.17, -4.99, 19.61], [-11.06, -8.06, 19.79], [-11.05, -5.59, 21.43], [-9.48, -7.5, 21.56], [-11.12, -8.85, 22.73], [-9.33, -2.93, 35.84], [-1.73, -2.02, 36.04], [-1.73, -2.02, 33.82], [-9.33, -2.93, 33.84], [-9.33, -2.93, 31.73], [-1.73, -2.02, 31.69], [-1.73, -2.02, 29.54], [-9.33, -2.93, 29.61], [-9.33, -2.94, 27.46], [-1.72, -2.02, 27.42], [-1.73, -2.03, 25.4], [-9.34, -2.92, 25.36], [-8.47, -5.65, 35.84], [-10.33, -4.74, 36.04], [-10.34, -4.75, 33.82], [-8.47, -5.65, 33.84], [-8.47, -5.65, 31.73], [-10.33, -4.75, 31.69], [-10.33, -4.74, 29.55], [-8.47, -5.65, 29.61], [-8.49, -5.64, 27.47], [-10.35, -4.75, 27.42], [-10.37, -4.72, 25.3], [-8.49, -5.66, 25.32], [-10.48, -9.28, 35.84], [-2.87, -8.37, 36.04], [-2.88, -8.38, 33.82], [-10.48, -9.28, 33.84], [-10.48, -9.28, 31.73], [-2.87, -8.37, 31.69], [-2.88, -8.37, 29.6], [-10.48, -9.28, 29.61], [-10.49, -9.27, 27.46], [-2.87, -8.37, 27.47], [-2.87, -8.39, 24.79], [-10.46, -9.28, 25.4], [-6.46, -2.02, 35.84], [-8.32, -1.12, 36.04], [-8.33, -1.12, 33.82], [-6.46, -2.02, 33.84], [-6.46, -2.02, 31.73], [-8.32, -1.12, 31.69], [-8.32, -1.11, 29.54], [-6.46, -2.02, 29.6], [-6.44, -2.02, 27.45], [-8.32, -1.12, 27.42], [-8.3, -1.1, 25.42], [-6.46, -2.01, 25.28], [-5.6, -4.75, 35.84], [-7.46, -3.84, 36.04], [-7.47, -3.84, 33.82], [-5.6, -4.75, 33.84], [-5.6, -4.74, 31.73], [-7.46, -3.84, 31.69], [-7.47, -3.84, 29.55], [-5.6, -4.75, 29.61], [-5.62, -4.73, 27.47], [-7.47, -3.83, 27.44], [-7.5, -3.86, 25.34], [-5.64, -4.77, 25.37], [-7.61, -8.38, 35.84], [-9.47, -7.47, 36.04], [-9.48, -7.47, 33.82], [-7.61, -8.38, 33.84], [-7.61, -8.37, 31.73], [-9.47, -7.47, 31.69], [-9.49, -7.47, 29.54], [-7.61, -8.37, 29.61], [-7.6, -8.39, 27.47], [-9.47, -7.46, 27.42], [-9.51, -7.45, 25.4], [-7.58, -8.34, 25.42], [-3.59, -1.12, 35.84], [-5.46, -0.21, 36.04], [-5.46, -0.21, 33.82], [-3.59, -1.12, 33.84], [-3.59, -1.12, 31.73], [-5.45, -0.21, 31.69], [-5.44, -0.2, 29.55], [-3.59, -1.12, 29.6], [-3.6, -1.11, 27.44], [-5.45, -0.2, 27.41], [-5.38, -0.16, 25.29], [-3.57, -1.11, 25.27], [-2.73, -3.84, 35.84], [-4.59, -2.93, 36.04], [-4.6, -2.93, 33.82], [-2.73, -3.84, 33.84], [-2.73, -3.84, 31.73], [-4.59, -2.93, 31.69], [-4.61, -2.93, 29.55], [-2.73, -3.84, 29.61], [-2.74, -3.84, 27.47], [-4.59, -2.93, 27.42], [-4.61, -2.97, 25.3], [-2.76, -3.84, 25.41], [-4.74, -7.47, 35.84], [-6.6, -6.56, 36.04], [-6.61, -6.56, 33.82], [-4.74, -7.47, 33.84], [-4.74, -7.47, 31.73], [-6.6, -6.56, 31.69], [-6.61, -6.56, 29.55], [-4.74, -7.47, 29.61], [-4.71, -7.49, 27.47], [-6.6, -6.56, 27.42], [-6.62, -6.56, 25.41], [-4.72, -7.46, 25.36], [-0.72, -0.21, 35.84], [-5.74, -9.28, 36.04], [-5.75, -9.28, 33.82], [-0.72, -0.21, 33.84], [-0.72, -0.21, 31.73], [-5.74, -9.28, 31.69], [-5.73, -9.28, 29.55], [-0.72, -0.21, 29.61], [-0.7, -0.18, 27.46], [-5.73, -9.29, 27.42], [-5.67, -9.26, 25.31], [-0.67, -0.21, 25.36], [-11.34, -6.56, 35.84], [-3.73, -5.65, 36.04], [-3.74, -5.65, 33.82], [-11.34, -6.56, 33.84], [-11.34, -6.56, 31.73], [-3.73, -5.65, 31.69], [-3.73, -5.66, 29.54], [-11.34, -6.56, 29.6], [-11.36, -6.58, 27.46], [-3.74, -5.66, 27.42], [-3.74, -5.68, 25.4], [-11.36, -6.58, 25.3]], "largest_force_eV_per_A": 0.053}, "run_times": ["structure search with the learned potential PET-MAD and D3 (240 atoms): 296 s on 16 vCPUs (AMD EPYC).", "r²SCAN+rVV10 relaxation of a slab in our DFT code, 3 runs (108 to 240 atoms): 154 to 1,438 s each on 16 vCPUs (Intel Xeon).", "r²SCAN+rVV10 single point of a slab in our DFT code (240 atoms): 335 s on 60 vCPUs (Intel Xeon).", "r²SCAN+rVV10 single point of a slab in our DFT code, 2 runs (108 to 132 atoms): 70 to 262 s each on 16 vCPUs (Intel Xeon)."]}